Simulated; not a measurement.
{"formula": "YPaV2O8", "space_group": "I-4m2", "property": "magnetic ordering temperature, exchange couplings and magnons", "method": {"name": "r²SCAN fit to collinear orders' energies, with a classical Monte Carlo", "program": "The DFT code and UppASD 6.0.2", "known_error": "On insulators in our tests, it came within a quarter of the measured ordering temperature for 8 of 17, and was mostly too high."}, "notes": ["The couplings are from the energies of collinear orders, with the relaxed crystal held. 6 runs were made, in cells of up to 24 atoms. The k-meshes have 54 to 75 points.", "They are fitted to E = −Σ J e·e over pairs of unit vectors, so a positive J favours parallel spins. There are 3 couplings, out to 7.0 Å, which take in those of longer bonds. They have as many terms as there are energies, so nothing tests the fit.", "The Curie–Weiss temperature is much rougher than an ordering temperature, and can have the wrong sign where couplings compete.", "A coupling's neighbours are the number of such pairs that an atom of its first site has, on average.", "With the same couplings, quantum spins S would have mean-field and Curie–Weiss temperatures (S + 1)/S times as large as these classical ones.", "An element's sites are numbered as they come in the structure.", "The values leave out spin–orbit coupling.", "The remaining notes are on the crystal's structure and ground state.", "Few compounds of Pa have been made, so a missing competing phase is likelier than usual.", "r²SCAN can choose the wrong magnetic order, or give one to a crystal that really has none."], "caution": "The crystal's structure or ground state is in some doubt; see the notes after the results.", "values": {"curie_temperature_K": 17, "mean_field_temperature_K": 23, "curie_weiss_temperature_K": 23, "model_keeps_the_order": true, "magnon_bandwidth_meV": 10, "spin_wave_stiffness_meV_Å2": 27, "exchange_stiffness_pJ_per_m": 0.14, "mean_spins_with_what_they_induce_μB": {"V1": 2.0}, "chief_couplings": [{"pair": "V1–V1", "distance_Å": 5.95, "neighbours": 8, "J_meV": 0.26}, {"pair": "V1–V1", "distance_Å": 6.51, "neighbours": 2, "J_meV": -0.14}, {"pair": "V1–V1", "distance_Å": 7.05, "neighbours": 4, "J_meV": 1.02}]}, "structure": {"cell": {"a": 7.05, "c": 6.511}, "sites": [["Y", "2a", 0, 0, 0], ["Pa", "2c", 0, 0.5, 0.25], ["V", "2b", 0, 0, 0.5], ["V", "2d", 0, 0.5, 0.75], ["O", "8i", 0.1958, 0, 0.6908], ["O", "8i", 0.3167, 0, 0.0794]], "relaxed_in": "r²SCAN", "starting_structure": "a calculated one from the Alexandria database"}, "ground_state": {"method": "r²SCAN", "program": "dft", "energy_above_hull_meV_per_atom": 75, "magnetic_order": "ferromagnetic"}, "notes_on_the_results": {"notes": ["All of one atom's couplings add up to: V1 +5.89 meV.", "In the model this order is stable against every small turn, so no spiral, canting or other order lies lower.", "The magnons are from linear spin-wave theory without anisotropy. Their stiffness is the geometric mean of three principal values that run from 5.0 to 64 meV Å².", "The remaining notes are on the crystal's structure and ground state.", "Without a U, the gap in r²SCAN of a compound with moments on an open d shell can be several times too narrow."]}, "run_times": {"this_property": ["r²SCAN single point, 4 runs (24 atoms, spin-polarised): from 8 s to 26 s (both of those: 63 k-points) on 16 vCPUs, summing to 68 s.", "r²SCAN single point, 2 runs (24 atoms, 54 k-points, spin-polarised): 53 to 67 s each on 4 vCPUs (Intel Xeon).", "UppASD, classical Heisenberg Monte Carlo temperature scan with the model's ground state and spin waves (1 spin and 7 couplings per cell, supercells of some thousands of spins): 29 s on 16 vCPUs (AMD EPYC).", "Together these used 34 vCPU-minutes."]}}